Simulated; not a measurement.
{"formula": "PdAuSe2", "space_group": "R-3m", "property": "plasma frequency and Fermi velocity", "method": {"name": "r²SCAN", "program": "The DFT code and BoltzTraP2 26.3.1", "known_error": "In our tests on 28 metals, its plasma frequencies missed the measured ones by 13% in the median and were mostly too high, most of all in the magnets Fe and FeSn, at 1.7 and 2.6 times the measured."}, "notes": ["BoltzTraP2 interpolated the bands from 598 irreducible k-points. The sums over the Fermi surface are at 300 K, without spin–orbit coupling. The plasma frequency is Drude's, unscreened. All electrons are taken to have one mean free path λ, which isn't calculated. Correlations that make electrons heavier are left out."], "values": {"plasma_frequency_eV": 3.93, "rms_fermi_velocity_1e5_m_per_s": 5.26, "resistivity_times_mean_free_path_1e-16_ohm_m2": 17.6, "lowest_plasma_frequency_eV": 3.52, "highest_plasma_frequency_eV": 4.64, "resistivity_times_mean_free_path_along_best_axis_1e-16_ohm_m2": 12.1, "resistivity_times_mean_free_path_along_worst_axis_1e-16_ohm_m2": 22.7}, "structure": {"cell": {"a": 3.801, "c": 22.231}, "sites": [["Pd", "3a", 0, 0, 0], ["Au", "3b", 0, 0, 0.5], ["Se", "6c", 0, 0, 0.3916]], "relaxed_in": "r²SCAN", "starting_structure": "a calculated one from the Alexandria database"}, "ground_state": {"method": "r²SCAN", "program": "dft", "energy_above_hull_meV_per_atom": 86, "magnetic_order": "none"}, "notes_on_the_results": {"notes": ["The plasma frequency is 3.52 eV in the ab plane and 4.64 along c, with a root mean square of 3.93. On their own k-mesh, these sums have 0.50 states per eV and atom at the Fermi level.", "The resistivity times λ is 22.7 × 10⁻¹⁶ Ω m² in the ab plane and 12.1 along c, with a harmonic mean of 17.6."]}, "run_times": {"this_property": ["r²SCAN single point with band energies, 4 runs (4 atoms, 500 k-points): from 11 s (bands at 98 k-points) to 18 s (bands at 320 k-points) on 4 vCPUs (AMD EPYC), summing to 58 s.", "r²SCAN single point with band energies (4 atoms, 500 k-points, bands at 598 k-points): 7 s on 16 vCPUs (AMD EPYC).", "BoltzTraP2, band interpolation and Boltzmann transport, 3 runs (4 atoms, 2 bands): from 3 s (98 irreducible k-points) to 4 s (598 irreducible k-points) on 4 vCPUs (AMD EPYC), summing to 11 s.", "Together these used 6.5 vCPU-minutes."]}}